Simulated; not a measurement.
{"formula": "RhPt3B", "space_group": "Immm", "property": "plasma frequency and Fermi velocity", "method": {"name": "r²SCAN", "program": "The DFT code and BoltzTraP2 26.3.1", "known_error": "In our tests on 28 metals, its plasma frequencies missed the measured ones by 13% in the median and were mostly too high, most of all in the magnets Fe and FeSn, at 1.7 and 2.6 times the measured."}, "notes": ["BoltzTraP2 interpolated the bands from 1718 irreducible k-points. The sums over the Fermi surface are at 300 K, without spin–orbit coupling. The plasma frequency is Drude's, unscreened. All electrons are taken to have one mean free path λ, which isn't calculated. Correlations that make electrons heavier are left out."], "values": {"plasma_frequency_eV": 5.14, "rms_fermi_velocity_1e5_m_per_s": 3.95, "resistivity_times_mean_free_path_1e-16_ohm_m2": 8.31, "lowest_plasma_frequency_eV": 4.94, "highest_plasma_frequency_eV": 5.42, "resistivity_times_mean_free_path_along_best_axis_1e-16_ohm_m2": 7.89, "resistivity_times_mean_free_path_along_worst_axis_1e-16_ohm_m2": 8.91}, "structure": {"cell": {"a": 5.531, "b": 6.562, "c": 7.566}, "sites": [["Rh", "4e", 0.25, 0, 0], ["Pt", "4f", 0.2495, 0.5, 0], ["Pt", "8l", 0, 0.2508, 0.2698], ["B", "4g", 0, 0.2445, 0]], "relaxed_in": "r²SCAN", "starting_structure": "a calculated one from the Alexandria database"}, "ground_state": {"method": "r²SCAN", "program": "dft", "energy_above_hull_meV_per_atom": 97, "magnetic_order": "none"}, "notes_on_the_results": {"notes": ["The plasma frequency is 5.42 eV along a, 5.04 along c and 4.94 along b, with a root mean square of 5.14. On their own k-mesh, these sums have 0.89 states per eV and atom at the Fermi level.", "The resistivity times λ is 7.89 × 10⁻¹⁶ Ω m² along a, 8.18 along c and 8.91 along b, with a harmonic mean of 8.31."]}, "run_times": {"this_property": ["r²SCAN single point with band energies (10 atoms, 320 k-points, bands at 106 k-points): 12 s on 4 vCPUs (AMD EPYC).", "r²SCAN single point with band energies, 7 runs (10 atoms, 320 k-points): from 12 s (bands at 250 k-points) to 36 s (bands at 655 k-points) on 16 vCPUs (Intel Xeon), summing to 2.2 min.", "BoltzTraP2, band interpolation and Boltzmann transport, 4 runs (10 atoms, 13 bands): from 11 s (250 irreducible k-points) to 21 s (1,718 irreducible k-points) on 4 vCPUs (AMD EPYC), summing to 56 s.", "Together these used 39 vCPU-minutes."]}}